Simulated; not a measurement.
{"formula": "Ba3ZnO4", "space_group": "R-3c", "property": "refractive index and optical absorption", "method": {"name": "r²SCAN by independent particles, moved to HSE06's gap, without excitons, local fields, phonons or spin–orbit coupling", "program": "dft", "known_error": "In our tests on 54 crystals with direct gaps over 1.2 eV, it missed the refractive index measured below the gap by 3% on average, while Abbe numbers were about a quarter too high, and absorption near the edge was often only half the measured."}, "notes": ["The onsets share the error of HSE06's gap. In our tests on 31 oxides and halides of Zn, Cd, Ga, In, Ge, Sn or Sb, HSE06's gap was nearly always narrower than the measured one, by 0.55 eV on average.", "The remaining notes are on the crystal's structure and ground state.", "The gap in r²SCAN is typically 20 to 30% too narrow, by our tests."], "structure": {"cell": {"a": 7.905, "c": 16.531}, "sites": [["Ba", "18e", 0.4118, 0, 0.25], ["Zn", "6a", 0, 0, 0.25], ["O", "6b", 0, 0, 0], ["O", "18e", 0.7624, 0, 0.25]], "relaxed_in": "r²SCAN", "starting_structure": "a calculated one, made by putting other elements into a structure from the Materials Project or the Crystallography Open Database and relaxing it with the learned potential PET-OMat"}, "values": {"refractive_index_at_long_wavelengths": 1.95, "electronic_permittivity": 3.79, "refractive_index_at_589_nm": 1.99, "refractive_index_at_589_nm_by_polarisation": {"across c": 2.0, "along c": 1.98}, "birefringence_at_long_wavelengths": 0.019, "birefringence_at_589_nm": 0.018, "abbe_number": 27, "onset_of_direct_absorption_at_1_per_μm_eV": 3.78, "onset_above_band_gap_eV": 0.3, "onset_of_direct_absorption_at_10_per_μm_eV": 5.02, "direct_absorption_at_589_nm_per_μm": 0, "efficiency_of_an_ideal_solar_cell_0.5_μm_thick_by_direct_absorption_percent": 0.6}, "ground_state": {"method": "r²SCAN", "program": "dft", "energy_above_hull_meV_per_atom": 27, "magnetic_order": "none"}, "notes_on_the_results": {"notes": ["Every transition is moved up by 0.93 eV, which makes the least direct gap 3.50 eV, as in HSE06. The band gap in HSE06 is 3.48 eV, and without phonons nothing is absorbed between the two.", "The transition across r²SCAN's least direct gap, at Γ, is weak: its Kane energy 2|p|²/m is 0.28 eV, as a mean over polarisations (0.42 across c and 0.00 along c). That is summed over the 2 transitions within about 0.03 eV of the lowest. The first transition at that point whose mean Kane energy is 1 eV or more lies 0.59 eV higher.", "Some polarisation reaches 1 per μm at 3.74 eV, and at 3.94 eV all of them do, a spread of 0.20 eV. By axis, it is first reached at 3.94 eV across c and 3.74 eV along c.", "Up to 11 eV, the mean ε₂, smoothed, has peaks of 2.8 at 6.4 eV and 4.8 at 8.9 eV."]}, "run_times": {"this_property": ["HSE06 single point with band energies (16 atoms, 50 k-points, bands at 3 k-points): 1.9 min on 16 vCPUs (Intel Xeon).", "r²SCAN single point with independent-particle optics, 2 runs (16 atoms, 4×4×4 k-mesh): 18 s (1 k-point for the optics, 59 empty bands) and 6.6 min (89 empty bands) on 4 vCPUs (AMD EPYC).", "Together these used 59 vCPU-minutes."]}}